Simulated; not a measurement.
{"subject": "Diffusion of Ni along the coincidence interface of Ru(0001) with Ti-terminated TiN(111)", "series": ["Solutes and the host's own atoms diffusing along the coincidence interface of Ru(0001) with Ti-terminated TiN(111), in which the moving element changes", "Diffusion of Ni along interfaces of Ru (hcp), in which the liner or cap changes"], "method": "Plane-wave PAW r²SCAN, at a cutoff of 510 eV, with no spin–orbit coupling, zero-point energy, tunnelling or entropy. The periodic cell has 187 sites and one defect, 10.8 Å from its images. Its size is fixed, as are the atoms at its second interface, 12.9 Å away through the Ru and 9.5 Å on the other side. The perfect crystal's cell has 96 sites, and meshes that are about as dense. A learned potential proposed the defect's forms and the hops between them, some of several atoms at once, from 4.5 Å into the Ru, where heights are negative, to 1.0 Å beyond the interface. The guest wasn't tried on the sites of the TiN or inside that, where it may lie lower. An optimiser of ours then relaxed on r²SCAN's forces the forms that might be lowest, and the forms and saddles of the lowest routes, aiming at 0.03 eV/Å, on 4 k-points and with a Gaussian smearing of 0.25 eV. It passed by those of the host's hops that the potential, corrected by the case's DFT results, put about 0.3 eV or more under their route's top. Hops in which atoms pass from site to site in a ring round the cell were left out. Each relaxed hop was traced from end to end, in steps that move no atom by more than about 1 Å, so a short one may have no points but its ends and its top. No frequencies were calculated. Each energy is a single point on 25 k-points, with a search for lower electronic states, extrapolated from a smearing of 0.15 eV. There the program solves a few k-points and interpolates to the rest, and the search's trials take a coarser mesh. The other methods are such single points on r²SCAN's deciding structures, on 25 k-points, scaled to their own volume of Ru: PBEsol (480 eV, lengths × 0.9954) and RPBE (480 eV, lengths × 1.0116). Lengths, charges and moments are r²SCAN's. A route is a chain of hops that carries Ni on without end, at least partly along the named direction, and its migration barrier is its highest point over that defect's lowest form. A guest and its vacancy or extra atom travel together, within about half the cell's width, so routes on which they part are left out. Each activation energy counts from the lowest state in its own cell, so where the interface binds the mover it can have a higher one than the crystal and still carry more. An activation energy adds the cost of forming that defect from the lowest state of Ni in the same cell, with the host's atoms taken from or given to the perfect crystal.", "known_errors": "In random cases without a gap, a second search, twice as hard and on another potential, changed the easiest direction's value by 0.03 eV on average (2% of the mean value), and by over 0.1 eV in 4 of 32, and the other direction's by 0.02 eV on average (1% of the mean value), and by over 0.1 eV in 3 of 32. In tests, mostly of metals' grain boundaries, a new search in a cell of about twice the area changed the easiest direction's value by 0.15 eV on average (8% of the mean value), and by over 0.1 eV in 7 of 12, and the other direction's by 0.13 eV on average (6% of the mean value), and by over 0.1 eV in 3 of 11. One ordered boundary or interface at 0 K isn't a real one, which is more disordered and has many routes.", "lab_check": "This sort missed its lab check, of activation energies along wires' interfaces. Differences between liners or caps were off by 0.39 eV, or 128% of their measured size. Real liners and caps are often amorphous, and ours are crystals.", "clean_interface": {"method": "r²SCAN", "surface_cells_of_wire_and_partner": [16, 13], "angle_between_their_shortest_lattice_vectors_deg": 13.9, "wire_strain_percent": 0, "partner_principal_strains_percent": [0.3, 0.3], "wire_thickness_A": 12.9, "partner_thickness_A": 9.5, "wire_atoms_in_a_full_layer": 16, "wire_atoms_added_at_the_interface": 0, "wires_outer_layers": [{"atoms": 16, "spacing_from_the_partners_first_layer_A": 2.24}], "pairs_across_the_interface": {"Ru-N": {"shortest_A": 3.45}, "Ru-Ti": {"shortest_A": 2.41, "within_3.67_A": {"pairs_per_nm2": 53.3, "mean_A": 2.99}}}, "work_of_separation_J_m2": 5.19, "work_of_parting_one_layer_within_the_wire_J_m2": 4.95, "found_by": "learned potentials' searches over translations and the number of the wire's atoms, with the lowest forms relaxed in r²SCAN. The orientation and termination were chosen, and the interface was kept sharp."}, "in_the_perfect_crystal": [{"defect": "Ni on a site", "searched": {"PET-MAD": {"starts": 5, "forms": 1}, "r²SCAN": {"forms": 1}}, "forms": [{"form": "A", "Ni": {"neighbours_A": {"Ru": [2.63, 2.63, 2.63, 2.63, 2.63, 2.63, 2.69, 2.69, 2.69, 2.69, 2.7, 2.7]}, "next_atom_beyond_those_A": 3.78, "Voronoi_volume_A3": 13.3, "from_the_nearest_Ru_site_A": 0.0, "Bader_charge_e": 0.02, "moment_muB": -0.0}, "over_the_lowest_form_eV": {"r²SCAN": 0.0}}], "lowest_form_over_the_lowest_state_of_Ni_here_eV": {"r²SCAN": 0.0, "PBEsol": 0.0, "RPBE": 0.0}}, {"defect": "Ni in place of Ru, with one Ru vacancy", "searched": {"PET-MAD": {"starts": 40, "forms": 11, "paths": 31}, "r²SCAN": {"forms": 9, "paths": 3, "further_tops_looked_at": 2}}, "forms": [{"form": "A", "Ni": {"neighbours_A": {"Ru": [2.62, 2.62, 2.62, 2.63, 2.63, 2.66, 2.66, 2.68, 2.68, 2.69, 2.69]}, "next_atom_beyond_those_A": 3.76, "Voronoi_volume_A3": 14.2, "from_the_nearest_Ru_site_A": 0.01, "Bader_charge_e": 0.01, "moment_muB": 0.0}, "emptiest_Ru_site_before_it_was_emptied": {"neighbours_A": {"Ru": [2.64, 2.64, 2.64, 2.64, 2.64, 2.64, 2.7, 2.7, 2.7, 2.7, 2.7, 2.7]}, "next_atom_beyond_those_A": 3.78, "Voronoi_volume_A3": 13.5}, "nearest_atom_to_that_site_now_A": 2.59, "Ni_to_that_A": 2.65, "over_the_lowest_form_eV": {"r²SCAN": 0.0}}, {"form": "B", "Ni": {"neighbours_A": {"Ru": [2.62, 2.62, 2.62, 2.62, 2.63, 2.63, 2.68, 2.68, 2.69, 2.69, 2.72]}, "next_atom_beyond_those_A": 3.77, "Voronoi_volume_A3": 14.2, "from_the_nearest_Ru_site_A": 0.01, "Bader_charge_e": -0.0, "moment_muB": 0.0}, "emptiest_Ru_site_before_it_was_emptied": {"neighbours_A": {"Ru": [2.64, 2.64, 2.64, 2.64, 2.64, 2.64, 2.7, 2.7, 2.7, 2.7, 2.7, 2.7]}, "next_atom_beyond_those_A": 3.78, "Voronoi_volume_A3": 13.5}, "nearest_atom_to_that_site_now_A": 2.61, "Ni_to_that_A": 2.72, "over_the_lowest_form_eV": {"r²SCAN": 0.0}}, {"form": "C", "Ni": {"neighbours_A": {"Ru": [2.63, 2.63, 2.63, 2.63, 2.63, 2.63, 2.69, 2.69, 2.69, 2.69, 2.7, 2.7]}, "next_atom_beyond_those_A": 3.78, "Voronoi_volume_A3": 13.3, "from_the_nearest_Ru_site_A": 0.0, "Bader_charge_e": 0.02, "moment_muB": 0.0}, "emptiest_Ru_site_before_it_was_emptied": {"neighbours_A": {"Ru": [2.64, 2.64, 2.64, 2.64, 2.64, 2.64, 2.7, 2.7, 2.7, 2.7, 2.7, 2.7]}, "next_atom_beyond_those_A": 3.78, "Voronoi_volume_A3": 13.5}, "nearest_atom_to_that_site_now_A": 2.61, "Ni_to_that_A": 4.69, "over_the_lowest_form_eV": {"r²SCAN": 0.07}}], "lowest_form_over_the_lowest_state_of_Ni_here_eV": {"r²SCAN": 2.73, "PBEsol": 2.95, "RPBE": 2.56}, "main_hops": [{"hop": 1, "between_forms": ["B", "B"], "atoms_that_move_A": [["Ni", 2.73]], "Ni_at_the_top": {"neighbours_A": {"Ru": [2.33, 2.41, 2.41, 2.53, 2.8, 2.8, 2.8, 2.8]}, "next_atom_beyond_those_A": 3.47, "Voronoi_volume_A3": 16.4, "Bader_charge_e": 0.1, "moment_muB": -0.0}, "top_over_its_two_ends_eV": {"r²SCAN": [1.58, 1.58]}, "top_over_the_lowest_form_eV": {"r²SCAN": 1.58}}, {"hop": 2, "between_forms": ["B", "B"], "atoms_that_move_A": [["Ru", 2.66]], "Ru_at_the_top": {"neighbours_A": {"Ni": [2.38], "Ru": [2.45, 2.45, 2.56, 2.76, 2.76, 2.76, 2.77]}, "next_atom_beyond_those_A": 3.42, "Voronoi_volume_A3": 16.6, "Bader_charge_e": 0.07, "moment_muB": 0.35}, "top_over_its_two_ends_eV": {"r²SCAN": [2.06, 2.06]}, "top_over_the_lowest_form_eV": {"r²SCAN": 2.06}}, {"hop": 3, "between_forms": ["A", "B"], "atoms_that_move_A": [["Ru", 2.56]], "Ru_at_the_top": {"neighbours_A": {"Ru": [2.42, 2.46, 2.49], "Ni": [2.44]}, "next_atom_beyond_those_A": 2.86, "Voronoi_volume_A3": 17.2, "Bader_charge_e": 0.09, "moment_muB": 0.91}, "top_over_its_two_ends_eV": {"r²SCAN": [2.08, 2.08]}, "top_over_the_lowest_form_eV": {"r²SCAN": 2.08}}], "lowest_route_in_any_direction": {"hops_in_a_repeat": 5, "repeat_A": 2.7, "highest_hop": 3, "migration_barrier_eV": {"r²SCAN": 2.08, "PBEsol": 2.16, "RPBE": 1.96}}}, {"defect": "Ni as an interstitial, or on a site beside an interstitial Ru atom", "not_calculated": "The learned potential put this defect's forms, and any routes that it found, over 1 eV above another's."}], "at_the_interface": [{"defect": "Ni on a site", "searched": {"PET-MAD": {"starts": 28, "forms": 12}, "r²SCAN": {"forms": 3}}, "forms": [{"form": "A", "Ni": {"height_A": -1.29, "neighbours_A": {"Ti": [2.38], "Ru": [2.53, 2.54, 2.56, 2.62, 2.63, 2.64, 2.65, 2.68, 2.7]}, "next_atom_beyond_those_A": 3.61, "Voronoi_volume_A3": 13.4, "from_the_nearest_Ru_site_A": 0.12, "Bader_charge_e": -0.27, "moment_muB": 0.0}, "over_the_lowest_form_eV": {"r²SCAN": 0.0}}], "lowest_form_over_the_lowest_state_of_Ni_here_eV": {"r²SCAN": 0.0, "PBEsol": 0.0, "RPBE": 0.0}}, {"defect": "Ni in place of Ru, with one Ru vacancy", "searched": {"PET-MAD": {"starts": 292, "forms": 263, "paths": 277}, "r²SCAN": {"forms": 13, "paths": 9, "further_tops_looked_at": 1}}, "forms": [{"form": "A", "Ni": {"height_A": -1.26, "neighbours_A": {"Ti": [2.38], "Ru": [2.53, 2.54, 2.57, 2.62, 2.63, 2.66, 2.66, 2.78]}, "next_atom_beyond_those_A": 3.39, "Voronoi_volume_A3": 14.4, "from_the_nearest_Ru_site_A": 0.07, "Bader_charge_e": -0.32, "moment_muB": 0.0}, "emptiest_Ru_site_before_it_was_emptied": {"height_A": -1.21, "neighbours_A": {"Ti": [2.41], "Ru": [2.59, 2.59, 2.63, 2.67, 2.67, 2.68, 2.68, 2.69, 2.75]}, "next_atom_beyond_those_A": 3.48, "Voronoi_volume_A3": 14.1}, "nearest_atom_to_that_site_now_A": 2.18, "Ni_to_that_A": 2.72, "over_the_lowest_form_eV": {"r²SCAN": 0.0}}, {"form": "B", "Ni": {"height_A": -1.25, "neighbours_A": {"Ti": [2.37], "Ru": [2.53, 2.55, 2.56, 2.62, 2.67, 2.68, 2.68, 2.72]}, "next_atom_beyond_those_A": 3.48, "Voronoi_volume_A3": 14.6, "from_the_nearest_Ru_site_A": 0.08, "Bader_charge_e": -0.3, "moment_muB": 0.0}, "emptiest_Ru_site_before_it_was_emptied": {"height_A": -1.21, "neighbours_A": {"Ti": [2.41], "Ru": [2.59, 2.59, 2.63, 2.67, 2.67, 2.68, 2.68, 2.69, 2.75]}, "next_atom_beyond_those_A": 3.48, "Voronoi_volume_A3": 14.1}, "nearest_atom_to_that_site_now_A": 2.19, "Ni_to_that_A": 2.61, "over_the_lowest_form_eV": {"r²SCAN": 0.05}}, {"form": "C", "Ni": {"height_A": -1.11, "neighbours_A": {"Ti": [2.49, 2.97], "Ru": [2.61, 2.61, 2.63, 2.65, 2.65, 2.7, 2.75, 2.75]}, "next_atom_beyond_those_A": 3.21, "Voronoi_volume_A3": 15.3, "from_the_nearest_Ru_site_A": 0.12, "Bader_charge_e": -0.32, "moment_muB": 0.0}, "emptiest_Ru_site_before_it_was_emptied": {"height_A": -1.11, "neighbours_A": {"Ti": [2.45, 3.07, 3.12], "Ru": [2.62, 2.66, 2.67, 2.67, 2.69, 2.7, 2.72, 2.74, 2.79]}, "next_atom_beyond_those_A": 3.69, "Voronoi_volume_A3": 14.2}, "nearest_atom_to_that_site_now_A": 2.28, "Ni_to_that_A": 2.54, "over_the_lowest_form_eV": {"r²SCAN": 0.88}}, {"form": "D", "Ni": {"height_A": -1.12, "neighbours_A": {"Ti": [2.58, 2.8], "Ru": [2.6, 2.61, 2.63, 2.63, 2.64, 2.66, 2.68, 2.79]}, "next_atom_beyond_those_A": 3.15, "Voronoi_volume_A3": 14.8, "from_the_nearest_Ru_site_A": 0.07, "Bader_charge_e": -0.36, "moment_muB": 0.0}, "emptiest_Ru_site_before_it_was_emptied": {"height_A": -1.11, "neighbours_A": {"Ti": [2.54, 2.89], "Ru": [2.63, 2.64, 2.64, 2.64, 2.66, 2.69, 2.73, 2.75, 2.8]}, "next_atom_beyond_those_A": 3.24, "Voronoi_volume_A3": 14.2}, "nearest_atom_to_that_site_now_A": 2.42, "Ni_to_that_A": 2.73, "over_the_lowest_form_eV": {"r²SCAN": 0.91}}, {"form": "E", "Ni": {"height_A": -1.11, "neighbours_A": {"Ti": [2.57, 2.81], "Ru": [2.61, 2.61, 2.61, 2.62, 2.62, 2.67, 2.78, 2.79]}, "next_atom_beyond_those_A": 3.23, "Voronoi_volume_A3": 15.1, "from_the_nearest_Ru_site_A": 0.07, "Bader_charge_e": -0.36, "moment_muB": 0.0}, "emptiest_Ru_site_before_it_was_emptied": {"height_A": -1.1, "neighbours_A": {"Ti": [2.55, 2.86], "Ru": [2.64, 2.65, 2.65, 2.66, 2.67, 2.68, 2.73, 2.73, 2.79]}, "next_atom_beyond_those_A": 3.27, "Voronoi_volume_A3": 14.3}, "nearest_atom_to_that_site_now_A": 2.43, "Ni_to_that_A": 2.78, "over_the_lowest_form_eV": {"r²SCAN": 0.91}}, {"form": "F", "Ni": {"height_A": -1.11, "neighbours_A": {"Ti": [2.51, 2.87], "Ru": [2.61, 2.61, 2.61, 2.61, 2.63, 2.68, 2.69, 2.72]}, "next_atom_beyond_those_A": 3.19, "Voronoi_volume_A3": 14.5, "from_the_nearest_Ru_site_A": 0.07, "Bader_charge_e": -0.37, "moment_muB": 0.0}, "emptiest_Ru_site_before_it_was_emptied": {"height_A": -1.08, "neighbours_A": {"Ru": [2.64, 2.65, 2.68, 2.68, 2.7, 2.7, 2.72, 2.74, 2.8], "Ti": [2.68, 2.7, 3.03]}, "next_atom_beyond_those_A": 3.63, "Voronoi_volume_A3": 14.2}, "nearest_atom_to_that_site_now_A": 2.6, "Ni_to_that_A": 2.85, "over_the_lowest_form_eV": {"r²SCAN": 1.22}}], "lowest_form_over_the_lowest_state_of_Ni_here_eV": {"r²SCAN": 1.66, "PBEsol": 1.79, "RPBE": 1.55}, "main_hops": [{"hop": 1, "between_forms": ["D", "E"], "atoms_that_move_A": [["Ni", 2.78]], "Ni_at_the_top": {"height_A": -0.89, "neighbours_A": {"Ti": [2.41, 2.59], "Ru": [2.45, 2.45, 2.52]}, "next_atom_beyond_those_A": 3.03, "Voronoi_volume_A3": 17.1, "Bader_charge_e": -0.45, "moment_muB": -0.0}, "top_over_its_two_ends_eV": {"r²SCAN": [1.23, 1.23]}, "top_over_the_lowest_form_eV": {"r²SCAN": 2.14}}, {"hop": 2, "between_forms": ["F", "C"], "atoms_that_move_A": [["Ru", 2.68]], "Ru_at_the_top": {"height_A": -0.89, "neighbours_A": {"Ti": [2.49, 2.51], "Ru": [2.5, 2.53], "Ni": [2.51]}, "next_atom_beyond_those_A": 2.85, "Voronoi_volume_A3": 17.3, "Bader_charge_e": -0.69, "moment_muB": 0.0}, "top_over_its_two_ends_eV": {"r²SCAN": [1.23, 1.57]}, "top_over_the_lowest_form_eV": {"r²SCAN": 2.45}}], "lowest_route_along_[2-1-10]": {"hops_in_a_repeat": 16, "repeat_A": {"[2-1-10]": 10.82, "[01-10]": 0.0}, "highest_hop": 2, "migration_barrier_eV": {"r²SCAN": 2.45, "PBEsol": 2.5, "RPBE": 2.25}}, "lowest_route_along_[01-10]": {"hops_in_a_repeat": 16, "repeat_A": {"[2-1-10]": 5.41, "[01-10]": 9.37}, "highest_hop": 2, "migration_barrier_eV": {"r²SCAN": 2.45, "PBEsol": 2.5, "RPBE": 2.25}}}, {"defect": "Ni as an interstitial, or on a site beside an interstitial Ru atom", "not_calculated": "The learned potential put this defect's forms, and any routes that it found, over 1 eV above another's."}], "result": {"in the perfect crystal": {"carried_in_r²SCAN_by": "Ni in place of Ru, with one Ru vacancy", "activation_energy_eV": {"r²SCAN": 4.82, "PBEsol": 5.11, "RPBE": 4.52}}, "along [2-1-10]": {"carried_in_r²SCAN_by": "Ni in place of Ru, with one Ru vacancy", "activation_energy_eV": {"r²SCAN": 4.11, "PBEsol": 4.29, "RPBE": 3.79}}, "along [01-10]": {"carried_in_r²SCAN_by": "Ni in place of Ru, with one Ru vacancy", "activation_energy_eV": {"r²SCAN": 4.11, "PBEsol": 4.29, "RPBE": 3.79}}, "segregation_energy_eV_negative_if_bound": {"r²SCAN": -0.58, "PBEsol": -0.59, "RPBE": -0.52}, "easiest_top_over_the_lowest_state_in_the_perfect_crystal_eV": {"r²SCAN": 3.53, "PBEsol": 3.71, "RPBE": 3.27}, "easiest_direction_less_the_perfect_crystal_eV": {"r²SCAN": -0.71, "PBEsol": -0.82, "RPBE": -0.73}, "agreement": "The methods agree on the sign. In r²SCAN, PBEsol and RPBE the activation energy is lower along the interface. They span 0.11 eV, or 13% of the largest.", "with_the_segregation_energy_counted": {"about": "That difference plus the segregation energy is the change in the activation energy of the flux of Ni, while it's dilute and in equilibrium with the perfect crystal. A strongly bound one soon fills its sites, and then gains less.", "easiest_direction_less_the_perfect_crystal_eV": {"r²SCAN": -1.29, "PBEsol": -1.41, "RPBE": -1.25}, "agreement": "The methods agree on the sign. In r²SCAN, PBEsol and RPBE that flux has a lower activation energy along the interface. They span 0.16 eV, or 11% of the largest."}, "log10_rates": {"about": "The common logarithm of (kT/h) exp(−E/kT), per second, with that activation energy as E. The prefactor is assumed, and entropies and correlation are left out, so it may be off by a few powers of ten.", "at_100_C": {"easiest direction": {"r²SCAN": -42.6, "PBEsol": -45.1, "RPBE": -38.3, "spread": 6.8}, "perfect crystal": {"r²SCAN": -52.2, "PBEsol": -56.1, "RPBE": -48.2, "spread": 7.9}}, "at_400_C": {"easiest direction": {"r²SCAN": -17.6, "PBEsol": -19.0, "RPBE": -15.2, "spread": 3.8}, "perfect crystal": {"r²SCAN": -22.9, "PBEsol": -25.1, "RPBE": -20.7, "spread": 4.4}}}}, "structures": {"of": "Ni in place of Ru, with one Ru vacancy, at the interface, relaxed in r²SCAN", "cell_A": [[10.8172, 0.0, 0.0], [-5.4086, 9.368, 0.0], [5.4086, -3.1227, 22.3658]], "interface_at_z_A": 11.18, "symbols": "N N N N N N N N N N N N N Ti Ti Ti Ti Ti Ti Ti Ti Ti Ti Ti Ti Ti Ru Ru Ru Ru Ru Ru Ru Ru Ru Ru Ru Ru Ru Ru Ru Ru Ti Ti Ti Ti Ti Ti Ti Ti Ti Ti Ti Ti Ti N N N N N N N N N N N N N Ti Ti Ti Ti Ti Ti Ti Ti Ti Ti Ti Ti Ti N N N N N N N N N N N N N Ti Ti Ti Ti Ti Ti Ti Ti Ti Ti Ti Ti Ti Ru Ru Ru Ru Ru Ru Ru Ru Ru Ru Ru Ru Ru Ru Ru Ru Ru Ru Ru Ru Ru Ru Ru Ru Ru Ru Ru Ru Ru Ru Ru Ru Ru Ru Ru Ru Ru Ru Ru Ru Ru Ru Ru Ru Ru Ru Ru Ru Ru Ru Ru Ru Ru Ru Ru Ru Ru Ru Ru Ru Ru Ru Ru Ru Ru Ru Ru Ru Ru Ru Ru Ru Ru Ru Ru Ru Ru Ru Ni", "lowest_form_A": [[9.99, 3.34, 18.35], [12.06, 1.21, 18.32], [2.09, 4.08, 18.36], [14.12, -0.96, 18.36], [4.12, 1.94, 18.35], [5.0, 4.84, 18.37], [0.02, 6.22, 18.4], [6.19, -0.24, 18.4], [7.04, 2.65, 18.37], [7.91, 5.51, 18.37], [8.33, -2.35, 18.4], [9.15, 0.51, 18.36], [11.24, -1.65, 18.35], [8.7, 2.21, 19.55], [10.82, 0.04, 19.5], [11.66, 2.86, 19.5], [12.87, -2.19, 19.55], [2.87, 0.72, 19.5], [3.78, 3.61, 19.55], [9.57, 5.0, 19.54], [4.91, -1.5, 19.53], [5.77, 1.47, 19.54], [6.65, 4.33, 19.54], [1.76, 5.74, 19.53], [7.88, -0.61, 19.53], [4.61, 6.52, 19.54], [1.18, 5.91, 21.86], [5.34, -1.08, 21.86], [3.97, 1.2, 21.75], [2.53, 3.52, 21.76], [3.86, 5.81, 21.76], [8.02, -1.2, 21.86], [6.76, 1.18, 21.76], [5.32, 3.51, 21.74], [6.6, 5.89, 21.74], [10.68, -1.15, 21.75], [9.41, 1.17, 21.76], [8.02, 3.59, 21.74], [9.32, 6.0, 21.76], [13.42, -1.06, 21.76], [12.06, 1.21, 21.77], [10.7, 3.58, 21.75], [7.53, 7.2, 12.28], [9.54, 5.04, 12.27], [5.03, -1.44, 12.33], [0.8, 2.92, 12.08], [1.65, 5.78, 12.32], [7.91, -0.74, 12.33], [3.01, 0.78, 12.3], [3.77, 3.67, 12.29], [4.61, 6.46, 12.28], [10.86, -0.06, 12.23], [5.86, 1.48, 12.29], [6.67, 4.33, 12.3], [8.72, 2.14, 12.27], [-1.63, 6.72, 13.48], [0.42, 4.54, 13.42], [1.26, 7.45, 13.51], [2.49, 2.44, 13.39], [3.33, 5.32, 13.48], [9.59, -1.2, 13.45], [4.61, 0.25, 13.48], [5.41, 3.15, 13.47], [6.28, 6.02, 13.46], [12.52, -0.47, 13.42], [7.48, 0.94, 13.48], [8.32, 3.82, 13.45], [10.42, 1.67, 13.36], [7.93, 5.52, 14.67], [10.01, 3.35, 14.62], [0.02, 6.24, 14.67], [12.07, 1.22, 14.59], [2.08, 4.08, 14.63], [2.92, 6.98, 14.68], [3.34, -0.96, 14.66], [4.17, 1.93, 14.67], [5.0, 4.83, 14.68], [11.25, -1.66, 14.66], [6.24, -0.24, 14.68], [7.07, 2.64, 14.68], [9.17, 0.49, 14.64], [9.58, 5.03, 15.91], [11.65, 2.88, 15.87], [1.67, 5.77, 15.92], [2.91, 0.73, 15.89], [3.74, 3.62, 15.9], [4.59, 6.5, 15.92], [5.0, -1.45, 15.93], [5.82, 1.45, 15.92], [6.66, 4.33, 15.91], [12.91, -2.16, 15.91], [7.91, -0.71, 15.93], [8.74, 2.16, 15.9], [10.83, 0.01, 15.88], [8.32, 3.83, 17.15], [10.4, 1.68, 17.14], [0.42, 4.56, 17.15], [12.49, -0.47, 17.14], [2.48, 2.42, 17.14], [3.33, 5.3, 17.16], [9.15, 6.72, 17.16], [4.57, 0.24, 17.16], [5.39, 3.14, 17.16], [6.25, 6.02, 17.15], [6.65, -1.92, 17.2], [7.48, 0.97, 17.16], [9.57, -1.19, 17.16], [10.67, 0.45, 1.6], [9.35, 2.78, 1.56], [8.0, 5.11, 1.53], [6.62, 7.46, 1.56], [2.58, 0.4, 1.59], [1.25, 2.78, 1.6], [-0.1, 5.11, 1.54], [-1.47, 7.43, 1.54], [5.27, 0.41, 1.54], [3.94, 2.76, 1.56], [2.6, 5.13, 1.54], [1.23, 7.46, 1.51], [7.96, 0.44, 1.54], [6.63, 2.77, 1.53], [5.29, 5.13, 1.53], [3.92, 7.48, 1.54], [9.31, -0.35, 3.66], [7.97, 2.0, 3.66], [6.63, 4.33, 3.66], [5.26, 6.68, 3.66], [1.21, -0.36, 3.69], [-0.14, 2.0, 3.68], [-1.48, 4.34, 3.67], [-2.84, 6.67, 3.66], [3.93, -0.37, 3.67], [2.58, 1.99, 3.69], [1.23, 4.35, 3.67], [-0.13, 6.68, 3.66], [6.62, -0.35, 3.66], [5.28, 1.98, 3.66], [3.93, 4.34, 3.67], [2.57, 6.68, 3.66], [7.96, 0.44, 5.83], [6.62, 2.78, 5.84], [5.26, 5.11, 5.84], [3.9, 7.46, 5.83], [10.66, 0.44, 5.81], [9.32, 2.79, 5.83], [7.96, 5.12, 5.83], [6.6, 7.45, 5.82], [2.56, 0.43, 5.82], [1.21, 2.78, 5.81], [-0.14, 5.12, 5.84], [-1.5, 7.46, 5.84], [5.27, 0.43, 5.84], [3.92, 2.77, 5.83], [2.56, 5.11, 5.84], [1.2, 7.46, 5.83], [9.32, -0.35, 7.92], [7.98, 2.0, 7.95], [6.62, 4.34, 7.97], [5.23, 6.65, 7.95], [11.98, -0.34, 7.9], [10.7, 2.02, 7.91], [9.31, 4.37, 7.96], [7.93, 6.69, 7.95], [3.89, -0.34, 7.93], [2.52, 2.01, 7.95], [1.2, 4.29, 7.96], [-0.17, 6.7, 7.95], [6.62, -0.34, 7.95], [5.28, 1.99, 7.95], [3.9, 4.3, 7.96], [2.54, 6.67, 7.94], [8.01, 0.44, 10.09], [6.68, 2.78, 10.1], [5.24, 5.06, 10.11], [3.82, 7.46, 10.07], [9.43, 2.86, 10.07], [7.94, 5.17, 10.1], [6.48, 7.51, 10.08], [2.43, 0.43, 10.01], [-0.1, 5.18, 10.07], [-1.56, 7.51, 10.09], [5.26, 0.37, 10.07], [3.91, 2.67, 10.09], [2.54, 5.08, 10.08], [1.19, 7.48, 10.07], [10.63, 0.49, 9.92]], "top_of_the_easiest_route_A": [[9.99, 3.34, 18.35], [12.06, 1.21, 18.32], [2.09, 4.08, 18.36], [14.12, -0.96, 18.36], [4.12, 1.94, 18.35], [5.0, 4.84, 18.37], [0.02, 6.22, 18.4], [6.19, -0.24, 18.4], [7.04, 2.65, 18.37], [7.91, 5.51, 18.37], [8.33, -2.35, 18.4], [9.15, 0.51, 18.36], [11.24, -1.65, 18.35], [8.7, 2.21, 19.55], [10.82, 0.04, 19.5], [11.66, 2.86, 19.5], [12.87, -2.19, 19.55], [2.87, 0.72, 19.5], [3.78, 3.61, 19.55], [9.57, 5.0, 19.54], [4.91, -1.5, 19.53], [5.77, 1.47, 19.54], [6.65, 4.33, 19.54], [1.76, 5.74, 19.53], [7.88, -0.61, 19.53], [4.61, 6.52, 19.54], [1.18, 5.91, 21.86], [5.34, -1.08, 21.86], [3.97, 1.2, 21.75], [2.53, 3.52, 21.76], [3.86, 5.81, 21.76], [8.02, -1.2, 21.86], [6.76, 1.18, 21.76], [5.32, 3.51, 21.74], [6.6, 5.89, 21.74], [10.68, -1.15, 21.75], [9.41, 1.17, 21.76], [8.02, 3.59, 21.74], [9.32, 6.0, 21.76], [13.42, -1.06, 21.76], [12.06, 1.21, 21.77], [10.7, 3.58, 21.75], [7.46, 7.21, 12.15], [9.51, 5.06, 12.29], [4.99, -1.42, 12.33], [0.68, 2.92, 12.31], [1.6, 5.78, 12.34], [7.82, -0.72, 12.29], [2.91, 0.79, 12.3], [3.66, 3.63, 12.29], [4.53, 6.44, 12.29], [10.75, -0.07, 12.3], [5.8, 1.5, 12.29], [6.61, 4.33, 12.23], [8.66, 2.16, 12.29], [-1.7, 6.74, 13.45], [0.36, 4.58, 13.49], [1.21, 7.45, 13.51], [2.42, 2.44, 13.45], [3.27, 5.3, 13.5], [9.51, -1.22, 13.45], [4.54, 0.27, 13.46], [5.35, 3.16, 13.45], [6.22, 6.02, 13.46], [12.46, -0.47, 13.4], [7.42, 0.96, 13.48], [8.26, 3.85, 13.44], [10.33, 1.65, 13.44], [7.87, 5.54, 14.64], [9.94, 3.36, 14.67], [-0.03, 6.24, 14.68], [12.02, 1.2, 14.63], [2.04, 4.09, 14.67], [2.87, 6.98, 14.67], [3.28, -0.96, 14.63], [4.12, 1.94, 14.67], [4.95, 4.82, 14.66], [11.21, -1.68, 14.65], [6.19, -0.24, 14.68], [7.02, 2.66, 14.67], [9.1, 0.48, 14.66], [9.54, 5.05, 15.91], [11.62, 2.89, 15.9], [1.64, 5.78, 15.94], [2.88, 0.73, 15.89], [3.72, 3.62, 15.91], [4.56, 6.5, 15.91], [4.96, -1.44, 15.93], [5.79, 1.45, 15.92], [6.63, 4.34, 15.9], [12.88, -2.16, 15.9], [7.87, -0.71, 15.93], [8.7, 2.16, 15.91], [10.79, 0.0, 15.89], [8.3, 3.84, 17.15], [10.38, 1.68, 17.15], [0.4, 4.57, 17.17], [12.48, -0.47, 17.14], [2.47, 2.42, 17.15], [3.32, 5.3, 17.16], [9.14, 6.72, 17.15], [4.55, 0.24, 17.17], [5.38, 3.14, 17.16], [6.24, 6.02, 17.15], [6.64, -1.91, 17.2], [7.46, 0.97, 17.16], [9.56, -1.19, 17.16], [10.7, 0.45, 1.59], [9.38, 2.78, 1.56], [8.03, 5.11, 1.52], [6.66, 7.45, 1.56], [2.61, 0.4, 1.59], [1.29, 2.78, 1.59], [-0.06, 5.11, 1.54], [-1.44, 7.43, 1.54], [5.3, 0.41, 1.54], [3.97, 2.76, 1.55], [2.64, 5.13, 1.53], [1.26, 7.46, 1.51], [8.0, 0.44, 1.54], [6.66, 2.77, 1.53], [5.32, 5.12, 1.53], [3.96, 7.48, 1.54], [9.37, -0.34, 3.66], [8.03, 2.0, 3.65], [6.69, 4.33, 3.66], [5.33, 6.67, 3.65], [1.27, -0.36, 3.68], [-0.07, 2.0, 3.68], [-1.42, 4.34, 3.66], [-2.78, 6.66, 3.66], [4.0, -0.37, 3.67], [2.65, 1.98, 3.68], [1.3, 4.35, 3.66], [-0.06, 6.67, 3.65], [6.68, -0.36, 3.66], [5.34, 1.98, 3.67], [3.99, 4.33, 3.65], [2.63, 6.68, 3.65], [8.06, 0.45, 5.83], [6.71, 2.79, 5.84], [5.36, 5.12, 5.83], [3.99, 7.47, 5.79], [10.76, 0.44, 5.8], [9.41, 2.79, 5.82], [8.06, 5.11, 5.84], [6.7, 7.44, 5.81], [2.65, 0.41, 5.8], [1.31, 2.78, 5.81], [-0.04, 5.12, 5.83], [-1.41, 7.44, 5.83], [5.37, 0.43, 5.84], [4.03, 2.78, 5.82], [2.67, 5.12, 5.83], [1.3, 7.45, 5.82], [9.43, -0.34, 7.93], [8.1, 2.02, 7.93], [6.68, 4.37, 8.0], [5.33, 6.69, 7.88], [12.12, -0.4, 7.89], [10.8, 2.0, 7.9], [9.46, 4.34, 7.94], [8.02, 6.68, 7.94], [4.03, -0.38, 7.92], [2.69, 1.97, 7.88], [1.34, 4.33, 7.92], [-0.03, 6.66, 7.93], [6.75, -0.35, 7.95], [5.4, 1.99, 7.96], [4.07, 4.31, 7.94], [2.69, 6.68, 7.94], [8.13, 0.5, 10.09], [6.78, 2.75, 10.11], [10.84, 0.45, 9.99], [9.54, 2.81, 10.08], [8.17, 5.1, 10.09], [6.01, 6.34, 10.29], [2.67, 0.36, 9.96], [1.42, 2.78, 10.0], [0.12, 5.12, 10.08], [-1.35, 7.43, 10.06], [5.41, 0.34, 10.09], [4.03, 2.58, 10.1], [2.78, 5.12, 10.09], [1.31, 7.42, 10.07], [3.86, 7.6, 10.06]]}, "run_times": ["search for forms and paths on the learned potential PET-MAD, 13 runs (95 to 187 atoms): 2 to 3,339 s each on 8 vCPUs (AMD EPYC, Intel Xeon).", "search for forms and paths on the learned potential PET-MAD, 2 runs (186 to 188 atoms): 1,604 to 4,706 s each on 16 vCPUs (Intel Xeon).", "force constants on the learned potential PET-MAD, from which DFT's optimiser starts, 13 runs (186 to 187 atoms): 56 to 194 s each on 8 vCPUs (AMD EPYC, Intel Xeon).", "r²SCAN relaxations of forms, paths and saddles in the DFT code, 14 runs (186 to 187 atoms): 32 to 136 s each on one H100.", "r²SCAN single point, with a search for lower electronic states, in the DFT code, 16 runs (95 to 187 atoms): 27 to 60 s each on one H100.", "PBEsol stresses of the perfect crystal, for its lattice, in the DFT code (2 atoms): 13 s on 16 vCPUs (AMD EPYC).", "PBEsol single point, with a search for lower electronic states, in the DFT code, 9 runs (95 to 187 atoms): 20 to 49 s each on one H100.", "RPBE stresses of the perfect crystal, for its lattice, in the DFT code (2 atoms): 13 s on 16 vCPUs (AMD EPYC).", "RPBE single point, with a search for lower electronic states, in the DFT code, 9 runs (95 to 187 atoms): 22 to 54 s each on one H100.", "r²SCAN single point, with a search for lower electronic states, in the DFT code (187 atoms): 119 s on one H200.", "PBEsol single point, with a search for lower electronic states, in the DFT code (187 atoms): 71 s on one H200.", "RPBE single point, with a search for lower electronic states, in the DFT code (187 atoms): 74 s on one H200.", "r²SCAN relaxations of forms, paths and saddles in the DFT code, 12 runs (95 to 96 atoms): 646 to 2,681 s each on 8 vCPUs (AMD EPYC 9755).", "r²SCAN single point, with a search for lower electronic states, in the DFT code (96 atoms): 584 s on 8 vCPUs (AMD EPYC).", "PBEsol single point, with a search for lower electronic states, in the DFT code (96 atoms): 355 s on 8 vCPUs (AMD EPYC).", "RPBE single point, with a search for lower electronic states, in the DFT code (96 atoms): 338 s on 8 vCPUs (AMD EPYC)."]}